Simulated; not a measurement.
{"title": "HF breaking the Si–Si back bond of (*Ge)(*Si)SiF₂, with H₂O as the proton's relay, on Si₀.₅Ge₀.₅(100)-(2×1), with one H on each dimer atom (after 1 HF), at site 2", "sort": "cleavage of a back bond", "process": "chemical etching, by neutral molecules or atoms in a vacuum, with no ions, light or solvent", "equation": "(*Ge)(*Si)SiF₂ + HF(g) + H₂O(g) → (*Ge)SiF₃ + *SiH + H₂O(g)", "notation": "A star marks an atom that is bound to the rest of the solid, a dot a dangling bond, and (g) one molecule or atom in the gas.", "surface": "Si₀.₅Ge₀.₅(100)-(2×1), with one H on each dimer atom. On the reacting Si atom, F took the place of H. The surface had already been through (*Ge)(*GeH)(*Si)SiF + HF(g) → (*Ge)(*Si)SiF₂ + *GeH₂. Each earlier step gave the lowest such product that a search found, whatever its barrier.", "molecules": ["HF, hydrogen fluoride", "H₂O, water"], "series": [{"series": "A molecule breaks one of a surface atom's bonds (the etchant: HF; the surface: Si₀.₅Ge₀.₅(100)-(2×1), with one H on each dimer atom; the site: 2; the bond: to *Si (a back bond); the atom's end groups: F₂; the atom's bonds to the solid: 2; the earlier steps: 1 × HF)", "what_changes": "the proton's relay", "here": "H₂O"}, {"series": "A molecule breaks one of a surface atom's bonds (the etchant: HF; the proton's relay: H₂O; the surface: Si₀.₅Ge₀.₅(100)-(2×1), with one H on each dimer atom; the site: 2; the atom's end groups: F₂; the atom's bonds to the solid: 2; the earlier steps: 1 × HF; the kind of bond: one to the solid)", "what_changes": "the bond", "here": "to *Si (a back bond)"}, {"series": "A molecule breaks one of a surface atom's bonds (the etchant: HF; the proton's relay: H₂O; the atom's end groups: F₂; the atom's bonds to the solid: 2; the earlier steps: 1 × HF; the kind of bond: one to the solid)", "what_changes": "the surface and its site, and where an atom has unlike bonds the one that breaks", "here": "Si₀.₅Ge₀.₅(100)-(2×1), with one H on each dimer atom; site 2; (*Ge)(*Si)SiF₂; bond to *Si (a back bond)"}, {"series": "A molecule breaks one of a surface atom's bonds (the etchant: HF; the proton's relay: H₂O; the surface: Si₀.₅Ge₀.₅(100)-(2×1), with one H on each dimer atom; the site: 2; the atom's end groups at first: F; the kind of bond: one to the solid; the earlier steps' gas: HF)", "what_changes": "the number of earlier steps on that atom, and where an atom has unlike bonds the one that breaks", "here": "1, (*Ge)(*Si)SiF₂, bond to *Si (a back bond)"}], "method": {"slab": "The slab was cut from the bulk crystal, with 7 atomic layers and an H-capped back. The lowest 2 layers and their H are held. For this record DFT relaxed all but the 32 held atoms of the slab's 82 (Ge₂₈Si₂₈H₂₄F₂), in a periodic cell of 11.07 by 11.07 Å at 90° (1.22 nm²) that is 25 Å high. The cell's sides and the held atoms' places were set beforehand, with our DFT code, another plane-wave PAW code.", "dft": "Plane-wave PAW DFT in VASP 6.6.1, with a cutoff of 500 eV, a 2×2 mesh of k-points shifted from Γ by 0.5 and 0.5 of a step, Gaussian smearing of 0.01 eV and a dipole correction. Each gas is one molecule in a box, at the same cutoff. The PAW datasets are VASP's F_GW_new, Ge_GW, H_GW, O_GW_new and Si, whose projectors are applied in real space on slabs. Structures were converged on r²SCAN+rVV10's own forces, to 0.03 eV/Å unless a doubt says otherwise, by our optimiser, in which a learned potential only chooses the next point. Each energy is then a single point from a fresh start, with its total moment held at a whole number. Where a closed shell on a slab had orbitals that polarise easily, or a narrow gap, a start with opposed moments was tried too, and a triplet if that won, if the gap was narrow or, in r²SCAN+rVV10, if one atom had filled and empty levels close together. A molecule with a small gap was tried at other total moments. Other methods began from r²SCAN+rVV10's moments, and on a slab kept an open shell's total. The lowest state is given, and that search can miss a lower one. The values in HSE06-D3(BJ), rev-vdW-DF2 and RPBE are such single points on r²SCAN+rVV10's structures, and not those methods' own minima or saddles. RPBE has no dispersion term, so can put a state that dispersion binds, as it does a large adsorbed molecule, far too high. Short launches in RPBE start each run, seed its spins, and print the charges of r²SCAN+rVV10's orbitals, which they then hold still. Their energies and forces, of which VASP can warn, aren't used. HSE06's exact exchange is on VASP's coarser grid (PRECFOCK = Fast), which by an estimate puts about 1% of such cases off by 0.02 to 0.05 eV, or over 10% of a small value.", "search": "Paths were searched with the potential PET-MAD (PET-MAD-S 1.6, learned from r²SCAN without spin), with D3(BJ) added. From 1 choice of reacting atoms it relaxed 152 poses with the bonds half made, tried to climb from 2 of them to saddles, and drove the bonds from 16 other starts, and found 15 paths, repeats included. 8 of the lowest paths were then tried in DFT. The record gives one that runs downhill from the gas if there is one, and otherwise the lowest, preferring those without side reactions. Each saddle has a negative curvature in DFT, and was followed down on both sides. A lower path, or another reaction altogether, may exist. Any barrier between the gas and the path's start wasn't searched for in DFT. Beside those counts, a second search from 22 new starts, with another learned potential, offered DFT two further paths. The lowest product was also sought by a second search, from new starts.", "clusters": "A value “on a cluster” is the slab's in HSE06-D3(BJ), plus the named method's less HSE06-D3(BJ)'s on H15F3Ge2OSi4, which is cut from each structure around the reacting atoms, with H on its 11 cut bonds. A gas is its own cluster. Those runs are PySCF's, all-electron and scalar-relativistic (X2C), with density fitting and no counterpoise correction. The functionals are in x2c-TZVPPall with added diffuse functions, and the VV10 and rVV10 terms are evaluated on densities that were converged without them. Whatever the cluster leaves out, such as most of a molecule's binding by dispersion, stays the hybrid's. As a test of the cut, the change from r²SCAN+rVV10 to HSE06-D3(BJ) in the barrier differs by 0.04 eV between cluster and slab, or 4% of that value. In six steps of deposition, ωB97M-V's values on a cluster lay a mean 0.07 eV (6%) from its values on the whole slab in our DFT code, mostly binding more, and 0.19 eV (25%) for one adsorption.", "zero_point_terms": "They are harmonic, from the vibrations of 14 atoms at and around the reacting bonds, with all the others held. DFT's are from central differences of 0.03 Å, which soften the turning of an X–H, so that a free H₂'s or HF's reads up to about 200i cm⁻¹. "}, "known_errors": ["Where 17 saddles from the same search were set against experiments, mostly for small molecules on silicon and metals, r²SCAN+rVV10's energy from the gas was off by 0.38 eV on average (70% of their mean size), and too low in 16. Against seven measured activation energies of eliminations from silanes, halodisilanes and germanes in the gas, r²SCAN+rVV10 with zero-point terms was off by 0.18 eV on average (8%), and missed our mark on the changes between like reactions (0.28 eV off, or about 100% of their mean size). On those molecules ωB97M-V (7%) and CCSD(T) (5%) met our marks. The highest step of one atom's removal didn't predict the measured activation energies of eight whole etches of Si and SiO₂, and missed our mark. Three of those, all by halogens or their atoms, had a stage for which no path to a stable product was found, and the other five were off by 0.8 eV on average (about 80%). These checks, and any counts of repeated searches, are from calculations in our DFT code, another code. The quickest 26 of 28 steps that were searched afresh in both codes had the same sort of outcome, though in one a search found only a part of the path. Their r²SCAN+rVV10 barriers and other energies differed by a mean 0.018 eV (under 2%), and by at most 0.05 eV but for two reaction energies (0.13 and 0.28 eV), whose searches probably found different products. The other 2 weren't compared.", "In a random 44 steps with a whole barrier, a harder search from another seed moved that by a mean 0.04 eV (3%), and lowered no highest saddle by over 0.05 eV, but in two it found only a barrier 0.3 or 0.5 eV (5 or 48%) higher. Of eight with a partial or stray path, it lowered one by 1.05 eV (75% of those barriers' mean). Of 11 with no barrier, it gave a saddle in one. ", "Energies are electronic ones, extrapolated to no smearing, with no zero-point, thermal or entropy terms and no spin–orbit coupling. They hold for this slab and coverage, and the slab's size wasn't varied for this case.", "A surface that earlier steps prepared may not be in its lowest form. "], "doubts": ["The alloy is one random arrangement, with each layer half Ge and every dimer Si–Ge, whereas Ge gathers at a real face.", "Some of these results are doubtful; see the notes after them."], "reacting_bonds": {"mechanism_searched": "The reacting Si atom gains F, and the Si atom from which it parts gains H. The proton goes by way of H₂O, which takes it and gives up one of its own.", "site_and_mechanism": "by a relay", "bonds_to_form": ["Si49–F83", "O85–H84", "Si42–H86"], "bonds_to_break": ["F83–H84", "O85–H86", "Si49–Si42"]}, "outcome": "One saddle was found on the path.", "values": [{"quantity": "barrier", "definition": "The energy of the saddle less that of the adsorbed complex. The path itself starts 0.14 eV above the latter, and no barrier between those two was calculated.", "eV": {"r²SCAN+rVV10": 1.19, "HSE06-D3(BJ)": 1.36, "rev-vdW-DF2": 1.18, "RPBE": 1.42, "ωB97M-V on a cluster": 1.4}, "agreement": "The slab's 3 methods with dispersion span 0.18 eV, or 15% of r²SCAN+rVV10's value.", "zero_point_term_to_add_eV": {"r²SCAN+rVV10": -0.05}}, {"quantity": "saddle's energy from the gas", "definition": "The energy of the saddle less that of the reactants apart. It's negative where the saddle lies below the gas's level.", "eV": {"r²SCAN+rVV10": 0.32, "HSE06-D3(BJ)": 0.62, "rev-vdW-DF2": 0.42, "RPBE": 1.28, "ωB97M-V on a cluster": 0.68}, "agreement": "The slab's 3 methods with dispersion agree on the sign, and span 0.30 eV, or 94% of r²SCAN+rVV10's value. RPBE, without dispersion, has the same sign as r²SCAN+rVV10.", "zero_point_term_to_add_eV": {"r²SCAN+rVV10": 0.1}}, {"quantity": "reverse barrier", "definition": "The energy of the saddle less that of the path's end.", "eV": {"r²SCAN+rVV10": 1.77, "HSE06-D3(BJ)": 1.8, "rev-vdW-DF2": 1.64, "RPBE": 1.85, "ωB97M-V on a cluster": 2.11}, "agreement": "The slab's 3 methods with dispersion span 0.16 eV, or 9% of r²SCAN+rVV10's value.", "zero_point_term_to_add_eV": {"r²SCAN+rVV10": 0.01}}, {"quantity": "adsorption energy", "definition": "The energy of the adsorbed complex less that of the reactants apart. It's negative where the gas binds, before it reacts. Only places near the reacting sites were searched.", "eV": {"r²SCAN+rVV10": -0.87, "HSE06-D3(BJ)": -0.74, "rev-vdW-DF2": -0.76, "RPBE": -0.14, "ωB97M-V on a cluster": -0.73}, "agreement": "The slab's 3 methods with dispersion agree on the sign, and span 0.13 eV, or 15% of r²SCAN+rVV10's value. RPBE, without dispersion, has the same sign as r²SCAN+rVV10.", "zero_point_term_to_add_eV": {"r²SCAN+rVV10": 0.15}}, {"quantity": "reaction energy", "definition": "The energy of the products apart less that of the reactants apart. It's negative where the step releases energy. The surface after was relaxed from this path's end, and may not be in its lowest form.", "eV": {"r²SCAN+rVV10": -1.31, "HSE06-D3(BJ)": -1.09, "rev-vdW-DF2": -1.12, "RPBE": -0.81, "ωB97M-V on a cluster": -1.33}, "agreement": "The slab's 3 methods with dispersion agree on the sign, and span 0.22 eV, or 17% of r²SCAN+rVV10's value. RPBE, without dispersion, has the same sign as r²SCAN+rVV10.", "zero_point_term_to_add_eV": {"r²SCAN+rVV10": 0.04}}, {"quantity": "reaction energy before anything leaves", "definition": "The energy of the path's end less that of the reactants apart.", "eV": {"r²SCAN+rVV10": -1.45, "HSE06-D3(BJ)": -1.18, "rev-vdW-DF2": -1.23, "RPBE": -0.56, "ωB97M-V on a cluster": -1.44}, "agreement": "The slab's 3 methods with dispersion agree on the sign, and span 0.27 eV, or 19% of r²SCAN+rVV10's value. RPBE, without dispersion, has the same sign as r²SCAN+rVV10.", "zero_point_term_to_add_eV": {"r²SCAN+rVV10": 0.09}}, {"quantity": "desorption energy of what leaves", "definition": "The energy of the products apart less that of the path's end. It includes the surface's relaxation afterwards, and no barrier to it was searched for.", "eV": {"r²SCAN+rVV10": 0.14, "HSE06-D3(BJ)": 0.09, "rev-vdW-DF2": 0.1, "RPBE": -0.25, "ωB97M-V on a cluster": 0.11}, "agreement": "The slab's 3 methods with dispersion agree on the sign, and span 0.05 eV, or 36% of r²SCAN+rVV10's value. RPBE, without dispersion, has the opposite sign to r²SCAN+rVV10.", "zero_point_term_to_add_eV": {"r²SCAN+rVV10": -0.05}}], "rate_constants": {"about": "log₁₀ of rates in s⁻¹ over one saddle at one site, by harmonic transition-state theory. Each takes its method's energies, and r²SCAN+rVV10's quantum vibrations of the atoms that the zero-point terms cover, with those under 50 cm⁻¹ raised to that. The spread is that of the methods with dispersion. It isn't the whole error, since tunnelling, other paths, anharmonic motion and the other atoms' entropy are left out. None is given where a barrier is too low for the theory, or from a molecule that the method binds by under 3kT. They haven't been checked against measurements, and aren't rates of growth or etching.", "tables": [{"of": "From the adsorbed complex over the saddle. The molecule can desorb instead, so this doesn't rank gases by how readily they react.", "rates": [{"celsius": 25, "log10_per_second": {"r²SCAN+rVV10": -8.0, "HSE06-D3(BJ)": -11.0, "rev-vdW-DF2": -7.9, "RPBE": null, "ωB97M-V on a cluster": -11.7}, "spread_in_decades": 3.8}, {"celsius": 250, "log10_per_second": {"r²SCAN+rVV10": 0.0, "HSE06-D3(BJ)": -1.7, "rev-vdW-DF2": 0.0, "RPBE": null, "ωB97M-V on a cluster": -2.1}, "spread_in_decades": 2.1}, {"celsius": 600, "log10_per_second": {"r²SCAN+rVV10": 4.1, "HSE06-D3(BJ)": 3.1, "rev-vdW-DF2": 4.2, "RPBE": null, "ωB97M-V on a cluster": 2.9}, "spread_in_decades": 1.3}]}, {"of": "Backwards from the path's end over the saddle. The molecule can desorb instead, so this doesn't rank gases by how readily they react.", "rates": [{"celsius": 25, "log10_per_second": {"r²SCAN+rVV10": -18.6, "HSE06-D3(BJ)": null, "rev-vdW-DF2": null, "RPBE": null, "ωB97M-V on a cluster": null}}]}]}, "notes": ["A separate search over sites and conformers found no product of this equation alone that lies more than 0.05 eV below this path's."], "states": {"about": "All of these are r²SCAN+rVV10's, unless a key names another method. An atom's number is its place in the cell, and a bonded neighbour is any atom within about 1.3 times the sum of the covalent radii, which at a saddle can be a mere contact. Energies count from the surface before the step, with any arriving gas far away. An imaginary wavenumber is from DFT's curvature along a direction that the optimiser's model gave, so its size is roughly a lower limit. Stiff vibrations are the harmonic ones above 1300 cm⁻¹, of the atoms around the reacting bonds alone. A slab's gap and edges are those of the whole thin slab at its k-points, surface states and underside included, so they aren't the material's own. Those points omit Γ, so they can overstate even the slab's gap, and serve only to compare states. Where a molecule has no bound empty level, its LUMO is a state of its box. The dipole is the whole cell's, and is positive where its positive end is on top. Bader's charges are left out where their basins were doubtful, and on a slab with covalent bonds between like atoms, where their signs can mislead. Hirshfeld's are on another scale, and are usually several times smaller. ", "in_order": [{"state": "the surface before the step", "is": "a minimum", "lengths_Å": {"Si49–Si42": 2.35}, "stiff_vibrations_per_cm": [2095], "bonded_neighbours_Å": {"Si42": "Si49 2.35, Si37 2.36, Si34 2.38, Ge50 2.41", "Si49": "F81 1.60, F80 1.61, Si42 2.35, Ge41 2.39"}, "hirshfeld_charges_e": {"Si42": -0.01, "Si49": 0.33}, "gap_eV": {"r²SCAN+rVV10": 1.72, "HSE06-D3(BJ)": 2.11}, "band_edges_from_the_vacuum_eV": {"r²SCAN+rVV10": {"highest_filled": -5.23, "lowest_empty": -3.51}, "HSE06-D3(BJ)": {"highest_filled": -5.45, "lowest_empty": -3.34}}, "dipole_e_Å": -0.11}, {"state": "the first arriving gas", "is": "a molecule of HF", "lengths_Å": {"F83–H84": 0.92}, "stiff_vibrations_per_cm": [4055], "bonded_neighbours_Å": {"F83": "H84 0.92", "H84": "F83 0.92"}, "hirshfeld_charges_e": {"F83": -0.22, "H84": 0.22}, "homo_lumo_gap_eV": {"r²SCAN+rVV10": 9.72, "HSE06-D3(BJ)": 10.73}}, {"state": "the second arriving gas", "is": "a molecule of H₂O", "lengths_Å": {"O85–H86": 0.96}, "stiff_vibrations_per_cm": [1629, 3778, 3882], "bonded_neighbours_Å": {"O85": "H86 0.96, H87 0.96", "H86": "O85 0.96"}, "hirshfeld_charges_e": {"O85": -0.31, "H86": 0.15}, "homo_lumo_gap_eV": {"r²SCAN+rVV10": 7.19, "HSE06-D3(BJ)": 7.95}}, {"state": "the adsorbed complex", "is": "a minimum off the path, the lowest that was found with the gas whole, which may lie at another site", "energy_eV": -0.87, "lengths_Å": {"O85–H84": 1.62, "F83–H84": 0.96, "O85–H86": 0.96, "H87–F80": 2.14, "F83–Ge50": 3.25}, "stiff_vibrations_per_cm": [1629, 2116, 3242, 3717, 3813], "bonded_neighbours_Å": {"Ge50": "H73 1.54, Si47 2.40, Si42 2.42, Si53 2.44", "F80": "Si49 1.62", "F83": "H84 0.96", "H84": "F83 0.96", "O85": "H86 0.96, H87 0.97", "H86": "O85 0.96", "H87": "O85 0.97"}, "hirshfeld_charges_e": {"Ge50": 0.06, "F80": -0.17, "F83": -0.2, "H84": 0.12, "O85": -0.21, "H86": 0.17, "H87": 0.14}, "gap_eV": {"r²SCAN+rVV10": 1.72, "HSE06-D3(BJ)": 2.11}, "dipole_e_Å": -0.06}, {"state": "the path's start", "is": "a minimum", "energy_eV": -0.73, "lengths_Å": {"Si49–F83": 3.17, "O85–H84": 1.58, "Si42–H86": 4.85, "F83–H84": 0.96, "O85–H86": 0.97, "Si49–Si42": 2.36}}, {"state": "the saddle", "is": "a saddle", "energy_eV": 0.32, "lengths_Å": {"Si49–F83": 1.63, "O85–H84": 0.99, "Si42–H86": 1.98, "F83–H84": 2.75, "O85–H86": 1.1, "Si49–Si42": 2.91}, "angles_deg": {"H84–F83–Si49": 106, "Si42–Si49–F83": 74, "F83–H84–O85": 90, "H86–O85–H84": 100, "O85–H86–Si42": 166, "Si49–Si42–H86": 62}, "stiff_vibrations_per_cm": [1501, 1538, 1613, 1898, 3368, 3396], "bonded_neighbours_Å": {"Si42": "Si34 2.37, Si37 2.38, Si49 2.91, Ge50 2.45", "Si49": "F81 1.62, F83 1.63, F80 1.64, Ge41 2.42, Si42 2.91", "F83": "Si49 1.63", "H84": "O85 0.99", "O85": "H84 0.99, H87 0.99, H86 1.10", "H86": "O85 1.10"}, "hirshfeld_charges_e": {"Si42": -0.06, "Si49": 0.38, "F83": -0.2, "H84": 0.18, "O85": -0.07, "H86": 0.08}, "gap_eV": {"r²SCAN+rVV10": 1.56, "HSE06-D3(BJ)": 1.94}, "dipole_e_Å": 0.16}, {"state": "the path's end", "is": "a minimum", "energy_eV": -1.45, "lengths_Å": {"Si49–F83": 1.6, "O85–H84": 0.96, "Si42–H86": 1.48, "F83–H84": 2.09, "O85–H86": 3.09, "Si49–Si42": 3.94}, "stiff_vibrations_per_cm": [1624, 2098, 2225, 3723, 3813], "bonded_neighbours_Å": {"Si42": "H86 1.48, Si37 2.34, Si34 2.35, Ge50 2.40", "Si49": "F81 1.59, F80 1.59, F83 1.60, Ge41 2.40", "F83": "Si49 1.60", "H84": "O85 0.96", "O85": "H84 0.96, H87 0.97", "H86": "Si42 1.48"}, "hirshfeld_charges_e": {"Si42": 0.06, "Si49": 0.47, "F83": -0.16, "H84": 0.12, "O85": -0.27, "H86": -0.09}, "gap_eV": {"r²SCAN+rVV10": 1.82, "HSE06-D3(BJ)": 2.21}, "dipole_e_Å": -0.12}, {"state": "the surface after the step", "is": "a minimum", "lengths_Å": {"Si49–F83": 1.59, "Si42–H86": 1.49, "Si49–Si42": 3.75}, "stiff_vibrations_per_cm": [2101, 2151], "bonded_neighbours_Å": {"Si42": "H86 1.49, Si37 2.33, Si34 2.38, Ge50 2.39", "Si49": "F81 1.58, F80 1.59, F83 1.59, Ge41 2.37", "F83": "Si49 1.59", "H86": "Si42 1.49"}, "hirshfeld_charges_e": {"Si42": 0.06, "Si49": 0.46, "F83": -0.16, "H86": -0.09}, "gap_eV": {"r²SCAN+rVV10": 1.81, "HSE06-D3(BJ)": 2.21}, "band_edges_from_the_vacuum_eV": {"r²SCAN+rVV10": {"highest_filled": -5.34, "lowest_empty": -3.53}, "HSE06-D3(BJ)": {"highest_filled": -5.57, "lowest_empty": -3.36}}, "dipole_e_Å": -0.18}, {"state": "the leaving gas", "is": "a molecule of H₂O", "lengths_Å": {"O85–H84": 0.96}, "stiff_vibrations_per_cm": [1630, 3778, 3882], "bonded_neighbours_Å": {"H84": "O85 0.96", "O85": "H84 0.96, H87 0.96"}, "hirshfeld_charges_e": {"H84": 0.15, "O85": -0.31}, "homo_lumo_gap_eV": {"r²SCAN+rVV10": 7.19, "HSE06-D3(BJ)": 7.95}}]}, "structures": {"about": "Positions in Å of the reacting groups and the atoms that hold them, with the vacuum along +z. The minima and saddles are r²SCAN+rVV10's. The slab is periodic in its plane, so two bonded atoms may be printed a cell apart.", "the path's start": "Si34 5.54 8.33 12.64; Si37 8.23 5.51 12.45; Ge41 4.15 4.10 13.93; Si42 6.97 6.90 13.90; Si49 5.51 5.59 15.20; Ge50 8.82 7.82 15.16; F80 4.51 6.56 16.00; F81 6.25 4.68 16.27; F83 6.81 6.92 17.77; H84 6.17 7.63 17.88; O85 5.03 8.72 17.97; H86 5.25 9.57 17.57; H87 4.31 8.37 17.42", "the saddle": "Si34 5.57 8.34 12.59; Si37 8.18 5.50 12.49; Ge41 4.21 4.06 13.98; Si42 6.82 6.83 13.92; Si49 5.47 5.06 15.80; Ge50 8.80 7.77 15.02; F80 4.45 6.11 16.54; F81 5.28 3.75 16.73; F83 6.88 5.47 16.50; H84 6.75 8.19 16.87; O85 5.84 8.20 16.48; H86 6.03 7.64 15.54; H87 5.25 7.56 16.94", "the path's end": "Si34 5.53 8.37 12.59; Si37 8.28 5.52 12.37; Ge41 4.12 4.02 14.08; Si42 7.00 6.94 13.73; Si49 4.80 4.84 16.23; Ge50 8.78 7.75 15.13; F80 3.67 5.86 16.71; F81 4.77 3.62 17.24; F83 6.16 5.55 16.66; H84 6.05 7.64 16.72; O85 5.52 8.36 16.36; H86 6.10 6.00 14.44; H87 4.64 8.20 16.71"}, "notes_on_the_results": {"doubts": ["Another proposed path, which might be lower, came to nothing in DFT. It reacted in another way first."]}, "run_times": ["search for the lowest product with the learned potential PET-MAD and D3(BJ), 3 runs (82 to 87 atoms): 134 to 377 s each on 16 vCPUs (AMD EPYC).", "relaxations with the learned potential PET-MAD and D3(BJ) (82 atoms): 144 s on 8 vCPUs (AMD EPYC).", "search for the step's paths with the learned potential PET-MAD and D3(BJ) (87 atoms): 3,717 s on 16 vCPUs (AMD EPYC).", "starts for a second search with the learned potential PET-MAD and D3(BJ) (87 atoms): 200 s on 8 vCPUs (AMD EPYC).", "searches for saddles and their ends with a learned potential, and not DFT (87 atoms): 143 s on one shared H100.", "single points on a second search's paths with the learned potential PET-MAD and D3(BJ) (87 atoms): 224 s on 4 vCPUs (AMD EPYC).", "first guesses at the step's saddles with the learned potential PET-MAD and D3(BJ) (84 atoms): 281 s on 16 vCPUs (AMD EPYC).", "relaxations with a learned potential, and not DFT (84 atoms): 66 s on one shared H100.", "checks of the proposed structures with the learned potential PET-MAD and D3(BJ) (84 atoms): 16 s on 8 vCPUs (AMD EPYC).", "single points of a molecule or a capped cluster in HSE06-D3(BJ), ωB97M-V, r²SCAN+rVV10, in a triple-zeta basis, in PySCF, 4 runs (2 to 20 atoms): 10 to 179 s each on 8 vCPUs (AMD EPYC).", "single points of a molecule or a capped cluster in HSE06-D3(BJ), ωB97M-V, r²SCAN+rVV10, in a triple-zeta basis, in PySCF, 4 runs (22 to 25 atoms): 206 to 260 s each on 16 vCPUs (AMD EPYC, Intel Xeon)."]}